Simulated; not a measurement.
{"formula": "InAl3Te4", "space_group": "P6_3mc", "property": "band gap under pressure", "method": {"name": "r²SCAN+rVV10, from cells of slightly less and more volume with the shape and atoms relaxed, at 0 K", "program": "dft", "known_error": "In our tests of r²SCAN on nine mostly stiff crystals without moments, the gap's dE/d ln V was on average 1.0 eV from the measured one and its dE/dP 7 meV per GPa, though a soft crystal's error per GPa can be many times that."}, "notes": ["Its molecules, chains or layers are only weakly bound to one another, so the modulus, and any slope per GPa, is rough.", "The slopes leave out spin–orbit coupling, which can change them.", "The remaining notes are on the crystal's structure and ground state.", "Without spin–orbit coupling, a narrow gap in r²SCAN+rVV10 of a compound of Sb, Te, Hg or Tl can be too wide as well as too narrow."], "caution": "Some of these results are doubtful; see the notes after them.", "values": {"gap_slope_with_pressure_meV_per_GPa": -189, "gap_slope_with_log_volume_eV": 4.15, "least_direct_gap_slope_with_log_volume_eV": -0.1, "hydrostatic_bulk_modulus_GPa": 21.9}, "structure": {"cell": {"a": 4.131, "c": 34.981}, "sites": [["In", "2a", 0, 0, 0], ["Al", "2a", 0, 0, 0.0758], ["Al", "2b", "1/3", "2/3", 0.2494], ["Al", "2b", "1/3", "2/3", 0.3227], ["Te", "2a", 0, 0, 0.2138], ["Te", "2a", 0, 0, 0.3581], ["Te", "2b", "1/3", "2/3", 0.1113], ["Te", "2b", "1/3", "2/3", 0.9576]], "relaxed_in": "r²SCAN+rVV10", "starting_structure": "a calculated one, made by putting other elements into a structure from the Materials Project or the Crystallography Open Database and relaxing it with the learned potential PET-OMat"}, "ground_state": {"method": "r²SCAN+rVV10", "program": "dft", "energy_above_hull_meV_per_atom": 15, "band_gap_eV": 1.06, "band_gap_with_spin_orbit_eV": 0.96, "magnetic_order": "none"}, "notes_on_the_results": {"notes": ["With 2% less and more volume (steps of 0.02 in ln V), and the shape and atoms relaxed, the pressure changes by +0.49 and −0.39 GPa, which is a bulk modulus of 21.9 GPa. Each 1% of volume changes a by 0.18% and c by 0.65%.", "The r²SCAN+rVV10 gap changes by −86 meV when squeezed and by +80 meV when stretched, so dE/d ln V is 4.15 eV and dE/dP is −189.4 meV per GPa.", "The least direct gap changes by 0 meV when squeezed and by −3 meV when stretched, so its dE/d ln V is −0.10 eV and its dE/dP is 4.4 meV per GPa. The two sides differ, so that slope is rough.", "A slope of under 1 eV in the volume is within the method's error, so even its sign is unsure."]}, "run_times": {"this_property": ["r²SCAN+rVV10 relaxation in a fixed cell, 7 runs (16 atoms, 162 k-points): from 16 s (1 step) to 43 s (4 steps) on 16 vCPUs (AMD EPYC), summing to 3.2 min.", "r²SCAN+rVV10 single point with band energies, 3 runs (16 atoms, bands at 21 k-points): from 10 s to 11 s (both of those: 36 k-points) on 16 vCPUs (AMD EPYC), summing to 32 s.", "Together these used 60 vCPU-minutes."]}}